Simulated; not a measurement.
{"material": "Ga(010) on MoC(10−11) (tungsten carbide structure)", "family": "metal films on conducting carbides and nitrides", "design": {"metal": "Ga(010)", "substrate": "MoC(10-11)"}, "interface": "Ga(010) on MoC(10−11) (tungsten carbide structure)", "metal_structure": "α-gallium", "model": "A clean film on a clean face, at 0 K. It is strained to a common cell with at least six of its atoms to a layer, and never to a smaller one or a multiple of that, even where the two lattices match, so it usually meets the face at many different sites. The work of adhesion is the work to part them, or twice the metal's surface energy if that is less. The contact angle follows from it by the Young–Dupré equation.", "method": "r²SCAN+rVV10 with PAW at 450 eV, in the DFT code. The learned potential PET-MAD searched for the face's reconstruction and the film's placing, and DFT relaxed the lowest that it found, with the ceramic's lower half held and the film's outer layers rigid. There is no dipole correction. Each material's crystal and surface energy, and an insulator's band edges, were calculated once beforehand, and aren't among this design's timed runs.", "check_against_measurements": {"summary": "The work of adhesion was compared with published wetting, mostly read at second hand (Samsonov 1980, Xiao 1996, Nicholas 1998, Frage 2002, and others). Nearly all is of liquid drops, whose works were divided by 0.78, the median ratio of the liquids' measured tensions to the calculated surface energies. Only six pairs on these crystals were scored, too few for a verdict. Changes between Ag, Cu, Co and Ni on TiN were 0.89 J/m² off, against 1.68 for predicting none. The one change of substrate was 2.7 J/m² off, against a single doubtful angle for Co on ZrN, so the least change is supported only for a change of metal. On TiN and TiC, Ag, Cu, Co and Sn came out 0.5 to 1.2 J/m² too high. Pairs that reacted in the laboratory or were disputed were left out, though some are allowed here, such as Co on TiC. The angle was not scored, and the height is unchecked. Those six are all on the rock salt structure. Two that were found later, Cu on Mo₂C and Ag on Ti₂SnC, were missed by 0.1 and 0.2 J/m². The second was calculated to wet fully, so its value is just twice silver's surface energy. The other structures are unchecked, as are films of Sb, Bi and compounds.", "properties": {"work of adhesion": {"bar": "missed, with an error in a change of 1.30 J/m² where at most 0.45 was allowed, on 4 independent changes where 8 were needed", "least_change_taken_as_resolved": "1.5 J/m²"}}}, "caution": "Some of these results are doubtful; see the notes after them.", "work_of_adhesion_J_per_m2": 2.64, "work_to_part_J_per_m2": 2.86, "work_to_part_before_sides_relax_J_per_m2": 3.34, "work_to_part_by_PET_MAD_J_per_m2": 2.31, "given_back_as_sides_relax_J_per_m2": {"film": 0.43, "ceramic": 0.05}, "contact_angle_degrees": 0, "metal_surface_energy_J_per_m2": 1.32, "ceramic_surface_energy_mean_of_both_faces_J_per_m2": 3.87, "first_layer_above_highest_ceramic_atom_angstrom": 1.75, "first_layer_to_nearest_ceramic_atom": {"Ga–C": {"least_angstrom": 2.11, "mean_angstrom": 2.5, "film_atoms": 12, "film_atoms_near_the_least": 8, "near_means_within_angstrom": 0.35}, "Ga–Mo": {"least_angstrom": 2.58, "mean_angstrom": 2.65, "film_atoms": 12, "film_atoms_near_the_least": 12, "near_means_within_angstrom": 0.35}}, "in_the_top_angstrom_of_a_cell_of_the_bare_face": "1 Mo and 1 C", "area_angstrom2": 120.7, "film_principal_strains": [0.0616, -0.0541], "angle_as_laid_between_film_shortest_in_plane_bond_and_face_shortest_repeat_degrees": 0.3, "k_mesh": [3, 2, 1], "crystals": ["MoC is indexed in P-6m2, with a = 2.906 Å, c = 2.815 Å, as DFT relaxed it. It started from the Materials Project's entry mp-2305, which PET-MAD relaxed first.", "Ga is indexed in Cmce, with a = 4.461 Å, b = 7.564 Å, c = 4.491 Å, as DFT relaxed it."], "structure_relaxed_by_PET_MAD": {"cell_angstrom": [[-9.135, 2.712, 0.0], [-7.963, -10.848, 0.0], [0.0, 0.0, 29.821]], "elements": ["C", "C", "C", "C", "C", "C", "C", "C", "C", "C", "C", "Mo", "Mo", "Mo", "Mo", "Mo", "Mo", "Mo", "Mo", "Mo", "Mo", "Mo", "C", "C", "C", "C", "C", "C", "C", "C", "C", "C", "C", "Mo", "Mo", "Mo", "Mo", "Mo", "Mo", "Mo", "Mo", "Mo", "Mo", "Mo", "C", "C", "C", "C", "C", "C", "C", "C", "C", "C", "C", "Mo", "Mo", "Mo", "Mo", "Mo", "Mo", "Mo", "Mo", "Mo", "Mo", "Mo", "C", "C", "C", "C", "C", "C", "C", "C", "C", "C", "C", "Mo", "Mo", "Mo", "Mo", "Mo", "Mo", "Mo", "Mo", "Mo", "Mo", "Mo", "C", "C", "C", "C", "C", "C", "C", "C", "C", "C", "C", "Mo", "Mo", "Mo", "Mo", "Mo", "Mo", "Mo", "Mo", "Mo", "Mo", "Mo", "Ga", "Ga", "Ga", "Ga", "Ga", "Ga", "Ga", "Ga", "Ga", "Ga", "Ga", "Ga", "Ga", "Ga", "Ga", "Ga", "Ga", "Ga", "Ga", "Ga", "Ga", "Ga", "Ga", "Ga", "Ga", "Ga", "Ga", "Ga", "Ga", "Ga", "Ga", "Ga", "Ga", "Ga", "Ga", "Ga", "Ga", "Ga", "Ga", "Ga", "Ga", "Ga", "Ga", "Ga", "Ga", "Ga", "Ga", "Ga", "Ga", "Ga", "Ga", "Ga", "Ga", "Ga", "Ga", "Ga", "Ga", "Ga", "Ga", "Ga", "Ga", "Ga", "Ga", "Ga", "Ga", "Ga", "Ga", "Ga", "Ga", "Ga", "Ga", "Ga"], "positions_angstrom": [[-12.048, -7.75, 5.5], [-16.094, -7.75, 5.5], [-9.046, -5.038, 5.5], [-13.092, -5.038, 5.5], [-8.002, -7.75, 5.5], [-6.044, -2.326, 5.5], [-10.09, -2.326, 5.5], [-5.0, -5.038, 5.5], [-3.042, 0.386, 5.5], [-7.088, 0.386, 5.5], [-1.998, -2.326, 5.5], [-9.88, -6.916, 5.746], [-13.926, -6.916, 5.746], [-6.878, -4.204, 5.746], [-10.924, -4.204, 5.746], [-5.834, -6.916, 5.746], [-3.876, -1.492, 5.746], [-7.922, -1.492, 5.746], [-11.968, -1.492, 5.746], [-8.837, -9.628, 5.746], [-4.92, 1.22, 5.746], [-8.965, 1.22, 5.746], [-10.874, -5.742, 7.317], [-14.919, -5.742, 7.317], [-7.872, -3.03, 7.317], [-11.917, -3.03, 7.317], [-6.828, -5.742, 7.317], [-4.869, -0.317, 7.317], [-8.915, -0.317, 7.317], [-3.826, -3.03, 7.317], [-9.83, -8.454, 7.317], [-13.876, -8.454, 7.317], [-0.824, -0.317, 7.317], [-11.874, -7.683, 7.6], [-15.92, -7.683, 7.6], [-8.872, -4.971, 7.6], [-12.918, -4.971, 7.6], [-7.828, -7.683, 7.6], [-5.87, -2.259, 7.6], [-9.916, -2.259, 7.6], [-4.826, -4.971, 7.6], [-2.868, 0.453, 7.6], [-6.914, 0.453, 7.6], [-1.824, -2.259, 7.6], [-12.859, -6.505, 9.179], [-7.77, -9.217, 9.179], [-9.857, -3.793, 9.179], [-13.902, -3.793, 9.179], [-8.813, -6.505, 9.179], [-6.855, -1.081, 9.179], [-10.9, -1.081, 9.179], [-5.811, -3.793, 9.179], [-11.815, -9.217, 9.179], [-7.898, 1.631, 9.179], [-2.809, -1.081, 9.179], [-10.823, -5.723, 9.501], [-14.87, -5.724, 9.501], [-7.816, -3.011, 9.491], [-11.865, -3.012, 9.491], [-6.777, -5.724, 9.498], [-4.815, -0.293, 9.487], [-8.86, -0.295, 9.487], [-3.772, -3.009, 9.482], [-9.776, -8.431, 9.5], [-13.823, -8.43, 9.498], [-0.768, -0.292, 9.493], [-10.752, -7.248, 11.087], [-14.796, -7.251, 11.09], [-7.742, -4.541, 11.083], [-11.793, -4.543, 11.085], [-6.709, -7.256, 11.078], [-4.74, -1.834, 11.032], [-8.786, -1.824, 11.036], [-3.7, -4.541, 11.024], [-9.7, -9.956, 11.085], [-5.787, 0.893, 11.075], [-9.826, 0.888, 11.063], [-12.782, -6.479, 11.392], [-7.688, -9.19, 11.394], [-9.763, -3.761, 11.373], [-13.822, -3.767, 11.379], [-8.735, -6.475, 11.39], [-6.764, -1.042, 11.364], [-10.812, -1.041, 11.368], [-5.716, -3.764, 11.372], [-11.723, -9.179, 11.38], [-7.814, 1.671, 11.378], [-2.715, -1.039, 11.364], [-12.744, -8.041, 12.951], [-16.785, -8.019, 12.966], [-9.733, -5.286, 12.985], [-13.781, -5.315, 12.982], [-8.706, -8.006, 12.968], [-6.691, -2.574, 12.926], [-10.744, -2.571, 12.894], [-5.642, -5.319, 12.965], [-3.712, 0.12, 12.935], [-7.741, 0.155, 12.929], [-2.651, -2.557, 12.895], [-10.734, -7.237, 13.26], [-14.758, -7.264, 13.271], [-7.656, -4.524, 13.212], [-11.762, -4.477, 13.212], [-6.67, -7.255, 13.231], [-4.688, -1.789, 13.18], [-8.71, -1.791, 13.189], [-3.641, -4.491, 13.184], [-9.662, -9.944, 13.26], [-5.721, 0.864, 13.208], [-9.785, 0.904, 13.212], [-11.706, 1.739, 14.934], [-16.722, 4.244, 14.895], [-15.948, 0.187, 15.122], [-11.802, -2.247, 15.562], [-17.802, -3.784, 14.79], [-21.839, -3.646, 14.818], [-13.42, -0.21, 15.415], [-18.561, 2.0, 15.444], [-18.754, -0.983, 14.731], [-13.921, -3.58, 14.819], [-20.781, -6.439, 14.929], [-16.644, -6.47, 14.984], [-9.333, 1.637, 16.744], [-14.305, 3.725, 16.89], [-14.873, -1.777, 16.764], [-19.702, -1.045, 17.09], [-15.738, -4.485, 16.56], [-19.752, -4.445, 16.511], [-11.362, -0.005, 16.915], [-16.252, 2.135, 16.734], [-17.341, -2.187, 16.707], [-21.92, -2.244, 16.988], [-18.661, -7.03, 16.513], [-23.573, -4.572, 16.504], [-12.265, 0.281, 19.115], [-16.833, 1.637, 19.115], [-17.964, -2.431, 19.115], [-13.397, -3.787, 19.115], [-19.096, -6.499, 19.115], [-23.664, -5.143, 19.115], [-13.206, 2.763, 19.115], [-17.774, 4.119, 19.115], [-18.906, 0.051, 19.115], [-14.338, -1.306, 19.115], [-20.038, -4.018, 19.115], [-15.47, -5.374, 19.115], [-19.116, 2.315, 20.54], [-14.549, 0.959, 20.54], [-15.681, -3.109, 20.54], [-20.248, -1.753, 20.54], [-16.812, -7.177, 20.54], [-21.38, -5.821, 20.54], [-10.923, 2.085, 20.54], [-15.49, 3.441, 20.54], [-16.622, -0.627, 20.54], [-12.054, -1.984, 20.54], [-17.754, -4.696, 20.54], [-22.321, -3.34, 20.54], [-11.699, 2.315, 22.896], [-16.267, 3.671, 22.896], [-17.399, -0.397, 22.896], [-12.831, -1.753, 22.896], [-18.53, -4.465, 22.896], [-23.098, -3.109, 22.896], [-13.772, 0.729, 22.896], [-18.34, 2.085, 22.896], [-19.472, -1.984, 22.896], [-14.904, -3.34, 22.896], [-20.603, -6.052, 22.896], [-16.036, -7.408, 22.896], [-9.416, 1.637, 24.321], [-13.983, 2.993, 24.321], [-15.115, -1.075, 24.321], [-19.682, 0.281, 24.321], [-16.247, -5.143, 24.321], [-20.814, -3.787, 24.321], [-11.488, 0.051, 24.321], [-16.056, 1.407, 24.321], [-17.188, -2.662, 24.321], [-21.755, -1.305, 24.321], [-18.32, -6.73, 24.321], [-22.887, -5.374, 24.321]]}, "structure_relaxed_by_DFT": {"cell_angstrom": [[-9.135, 2.712, 0.0], [-7.963, -10.848, 0.0], [0.0, 0.0, 29.821]], "elements": ["C", "C", "C", "C", "C", "C", "C", "C", "C", "C", "C", "Mo", "Mo", "Mo", "Mo", "Mo", "Mo", "Mo", "Mo", "Mo", "Mo", "Mo", "C", "C", "C", "C", "C", "C", "C", "C", "C", "C", "C", "Mo", "Mo", "Mo", "Mo", "Mo", "Mo", "Mo", "Mo", "Mo", "Mo", "Mo", "C", "C", "C", "C", "C", "C", "C", "C", "C", "C", "C", "Mo", "Mo", "Mo", "Mo", "Mo", "Mo", "Mo", "Mo", "Mo", "Mo", "Mo", "C", "C", "C", "C", "C", "C", "C", "C", "C", "C", "C", "Mo", "Mo", "Mo", "Mo", "Mo", "Mo", "Mo", "Mo", "Mo", "Mo", "Mo", "C", "C", "C", "C", "C", "C", "C", "C", "C", "C", "C", "Mo", "Mo", "Mo", "Mo", "Mo", "Mo", "Mo", "Mo", "Mo", "Mo", "Mo", "Ga", "Ga", "Ga", "Ga", "Ga", "Ga", "Ga", "Ga", "Ga", "Ga", "Ga", "Ga", "Ga", "Ga", "Ga", "Ga", "Ga", "Ga", "Ga", "Ga", "Ga", "Ga", "Ga", "Ga", "Ga", "Ga", "Ga", "Ga", "Ga", "Ga", "Ga", "Ga", "Ga", "Ga", "Ga", "Ga", "Ga", "Ga", "Ga", "Ga", "Ga", "Ga", "Ga", "Ga", "Ga", "Ga", "Ga", "Ga", "Ga", "Ga", "Ga", "Ga", "Ga", "Ga", "Ga", "Ga", "Ga", "Ga", "Ga", "Ga", "Ga", "Ga", "Ga", "Ga", "Ga", "Ga", "Ga", "Ga", "Ga", "Ga", "Ga", "Ga"], "positions_angstrom": [[-12.048, -7.75, 5.5], [-16.094, -7.75, 5.5], [-9.046, -5.038, 5.5], [-13.092, -5.038, 5.5], [-8.002, -7.75, 5.5], [-6.044, -2.326, 5.5], [-10.09, -2.326, 5.5], [-5.0, -5.038, 5.5], [-3.042, 0.386, 5.5], [-7.088, 0.386, 5.5], [-1.998, -2.326, 5.5], [-9.88, -6.916, 5.746], [-13.926, -6.916, 5.746], [-6.878, -4.204, 5.746], [-10.924, -4.204, 5.746], [-5.834, -6.916, 5.746], [-3.876, -1.492, 5.746], [-7.922, -1.492, 5.746], [-11.968, -1.492, 5.746], [-8.837, -9.628, 5.746], [-4.92, 1.22, 5.746], [-8.965, 1.22, 5.746], [-10.874, -5.742, 7.317], [-14.919, -5.742, 7.317], [-7.872, -3.03, 7.317], [-11.917, -3.03, 7.317], [-6.828, -5.742, 7.317], [-4.869, -0.317, 7.317], [-8.915, -0.317, 7.317], [-3.826, -3.03, 7.317], [-9.83, -8.454, 7.317], [-13.876, -8.454, 7.317], [-0.824, -0.317, 7.317], [-11.874, -7.683, 7.6], [-15.92, -7.683, 7.6], [-8.872, -4.971, 7.6], [-12.918, -4.971, 7.6], [-7.828, -7.683, 7.6], [-5.87, -2.259, 7.6], [-9.916, -2.259, 7.6], [-4.826, -4.971, 7.6], [-2.868, 0.453, 7.6], [-6.914, 0.453, 7.6], [-1.824, -2.259, 7.6], [-12.859, -6.505, 9.179], [-7.77, -9.217, 9.179], [-9.857, -3.793, 9.179], [-13.902, -3.793, 9.179], [-8.813, -6.505, 9.179], [-6.855, -1.081, 9.179], [-10.9, -1.081, 9.179], [-5.811, -3.793, 9.179], [-11.815, -9.217, 9.179], [-7.898, 1.631, 9.179], [-2.809, -1.081, 9.179], [-10.821, -5.724, 9.494], [-14.868, -5.721, 9.491], [-7.816, -3.012, 9.484], [-11.864, -3.013, 9.485], [-6.776, -5.723, 9.491], [-4.817, -0.295, 9.481], [-8.863, -0.296, 9.479], [-3.774, -3.013, 9.477], [-9.777, -8.431, 9.491], [-13.823, -8.43, 9.49], [-0.769, -0.293, 9.485], [-10.782, -7.259, 11.076], [-14.821, -7.26, 11.077], [-7.763, -4.55, 11.08], [-11.821, -4.554, 11.082], [-6.737, -7.263, 11.065], [-4.764, -1.845, 11.034], [-8.808, -1.831, 11.033], [-3.727, -4.552, 11.034], [-9.722, -9.963, 11.067], [-5.812, 0.879, 11.065], [-9.855, 0.878, 11.054], [-12.804, -6.488, 11.378], [-7.709, -9.195, 11.373], [-9.787, -3.769, 11.367], [-13.841, -3.778, 11.368], [-8.76, -6.478, 11.378], [-6.792, -1.049, 11.348], [-10.838, -1.049, 11.357], [-5.738, -3.784, 11.367], [-11.749, -9.192, 11.367], [-7.833, 1.66, 11.363], [-2.741, -1.05, 11.352], [-12.772, -8.046, 12.952], [-16.808, -8.04, 12.958], [-9.767, -5.299, 13.005], [-13.803, -5.324, 12.998], [-8.733, -8.023, 12.96], [-6.736, -2.596, 12.913], [-10.766, -2.589, 12.887], [-5.667, -5.326, 12.961], [-3.727, 0.112, 12.941], [-7.764, 0.147, 12.918], [-2.68, -2.558, 12.899], [-10.76, -7.245, 13.214], [-14.785, -7.273, 13.222], [-7.69, -4.536, 13.183], [-11.794, -4.485, 13.19], [-6.687, -7.272, 13.185], [-4.728, -1.785, 13.145], [-8.733, -1.799, 13.137], [-3.653, -4.501, 13.15], [-9.67, -9.958, 13.198], [-5.744, 0.859, 13.185], [-9.812, 0.89, 13.172], [-11.783, 1.666, 14.781], [-16.809, 4.186, 14.798], [-15.864, 0.255, 15.02], [-11.832, -2.361, 15.576], [-17.843, -3.851, 14.708], [-21.904, -3.696, 14.769], [-13.41, -0.267, 15.392], [-18.657, 1.85, 15.428], [-18.804, -0.96, 14.677], [-14.032, -3.509, 14.791], [-20.808, -6.496, 14.836], [-16.715, -6.545, 14.925], [-9.396, 1.592, 16.609], [-14.34, 3.57, 16.654], [-14.992, -1.713, 16.686], [-19.713, -1.241, 17.046], [-15.78, -4.566, 16.461], [-19.786, -4.356, 16.391], [-11.392, -0.003, 16.856], [-16.37, 2.087, 16.652], [-17.383, -2.289, 16.594], [-22.055, -2.176, 16.848], [-18.733, -7.04, 16.429], [-23.605, -4.718, 16.383], [-12.312, 0.275, 19.032], [-16.88, 1.631, 19.032], [-18.011, -2.437, 19.032], [-13.444, -3.793, 19.032], [-19.143, -6.505, 19.032], [-23.71, -5.149, 19.032], [-13.253, 2.757, 19.032], [-17.821, 4.113, 19.032], [-18.952, 0.044, 19.032], [-14.385, -1.312, 19.032], [-20.084, -4.024, 19.032], [-15.517, -5.38, 19.032], [-19.163, 2.309, 20.456], [-14.596, 0.953, 20.456], [-15.728, -3.115, 20.456], [-20.295, -1.759, 20.456], [-16.859, -7.183, 20.456], [-21.427, -5.827, 20.456], [-10.97, 2.078, 20.456], [-15.537, 3.435, 20.456], [-16.669, -0.634, 20.456], [-12.101, -1.99, 20.456], [-17.8, -4.702, 20.456], [-22.368, -3.346, 20.456], [-11.746, 2.309, 22.814], [-16.314, 3.665, 22.814], [-17.445, -0.403, 22.814], [-12.878, -1.759, 22.814], [-18.577, -4.471, 22.814], [-23.145, -3.115, 22.814], [-13.819, 0.722, 22.814], [-18.387, 2.079, 22.814], [-19.518, -1.99, 22.814], [-14.951, -3.346, 22.814], [-20.65, -6.058, 22.814], [-16.082, -7.414, 22.814], [-9.462, 1.631, 24.238], [-14.03, 2.987, 24.238], [-15.162, -1.081, 24.238], [-19.729, 0.275, 24.238], [-16.293, -5.149, 24.238], [-20.861, -3.793, 24.238], [-11.535, 0.044, 24.238], [-16.103, 1.401, 24.238], [-17.235, -2.668, 24.238], [-21.802, -1.312, 24.238], [-18.366, -6.736, 24.238], [-22.934, -5.38, 24.238]]}, "work_of_adhesion_is_capped": "The calculated work to part is larger than the metal's own work of cohesion, so the work of adhesion is the latter. The work to part is the interface's, and a margin of under about 0.1 J/m² doesn't settle which would break first.", "notes_on_the_results": {"warnings": ["The first layer's atoms have moved sideways against one another by 1.0 Å in rms, so that layer has turned or rearranged under the rest of the film, and the results are for that structure. In PET-MAD this placing takes 2.31 J/m² to part, against a median of 2.34 for all 16.", "Ga(010) is a costly face of α-Ga (1.32 J/m², against 0.75 for (100) by the same method), so it overstates how strongly gallium can hold."]}, "run_times": ["search of a film's placings with PET-MAD (182 atoms): 264 s on 16 vCPUs (AMD EPYC).", "r²SCAN+rVV10 relaxation of a slab, 6 runs (72 to 182 atoms): 65 to 1,877 s each on 16 vCPUs (AMD EPYC, Intel Xeon)."]}